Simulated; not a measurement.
{"material": "amorphous SiO₂/largely crystalline HfO₂ with an oxide layer of 50% Po and 50% Th", "family": "dipole layers between amorphous silica and largely crystalline hafnia", "design": {"dopant": "Th", "codopant": "Po", "share": 50}, "added_cations_1e14_per_cm2": {"Po": 3.63, "Th": 3.63}, "method": "Learned potentials made this structure. NEP89 quenched the two films, and PET-MAD relaxed them, and then, with every mass set to 25 u, melted the middle of the stack at 5000 K, held it at 3200 K for 4.5 ps, cooled it to 1400 K in 9 ps and then to 100 K, and relaxed it. r²SCAN at 500 eV (PAW, Γ point, dipole correction) then relaxed it for up to 12 steps, towards 0.12 eV/Å. Atoms tagged 0 stayed where the potentials put them, and those tagged 2 moved as one body. The undoped stacks' and crystalline oxides' values were calculated beforehand in the DFT code, with the same PAW files. A threshold shift is the vacuum step of a blank, which is the same stack with a layer of HfO₂, less this stack's.", "check_against_measurements": "This method missed its check: for six elements, differences between mean shifts were 0.32 V off, where 0.25 was allowed and predicting no change gives 0.44. That supports a large change's direction, and not its size. The other quantities are unchecked. No measured shift was compared for Po. No measured shift was compared for Th.", "limits": "There is no silicon channel, gate metal or fixed charge, and the layer was put at the interface by hand. The potentials have no explicit long-range electrostatics. PET-MAD's energies favour large dipoles more than r²SCAN's do, so it probably exaggerates differences between layers. The slab's free faces can set its gap. The melt's height is fixed by an assumed volume for each oxide, which the added thickness mostly repeats.", "note": "This is one small glass. Its step scatters from glass to glass by 0.6 to 1.2 V, depending on the layer, so only the mean of many is a prediction. A state's shares are as the DFT code divides it among the atoms, and another division would give other shares.", "zero_of_the_shifts": "The blank only adds HfO₂ to HfO₂, which should shift nothing, yet its vacuum step lies 0.26 ± 0.05 V from that of the stack with no layer, for an unknown cause. So the zero of these shifts is unsure by about that much, and those from the blank were mostly more negative than the measured ones.", "threshold_shift_of_all_cells_V": {"mean": -0.834, "standard_error": 0.07, "cells": 127, "mean_from_the_stack_with_no_layer": -0.569}, "r2SCAN": {"vacuum_step_hafnia_less_silica_eV": -1.056, "slab_gap_eV": 3.063, "highest_filled_state_shares": {"Si": 0.0, "O": 0.94, "Hf": 0.06, "Th": 0.0, "Po": 0.0}, "lowest_empty_state_shares": {"Si": 0.01, "O": 0.43, "Hf": 0.06, "Th": 0.01, "Po": 0.5}, "threshold_shift_V": -0.105, "largest_force_left_eV_per_angstrom": 0.078, "dopants": {"Po": {"effective_coordination_number": 3.38, "oxygen_bond_angstrom": 2.054, "share_of_its_oxygens_on_Si": 0.36, "share_of_its_oxygens_on_Hf": 0.43}, "Th": {"effective_coordination_number": 5.77, "oxygen_bond_angstrom": 2.303, "share_of_its_oxygens_on_Si": 0.26, "share_of_its_oxygens_on_Hf": 0.61}}, "Si_O_Si_bridges": 41, "oxygens_on_one_Si": 14, "O_O_bonds": 0}, "structure_from_the_learned_potentials": {"cell_angstrom": [10.5, 10.5, 30.0], "elements": "Si Si O O Si O Si O Si Si O O O O O O Si O O Si O O Si O O O O O Si O O O O Si O O Si Si O O Si O Si Si O O Si Si O O O O O O Si O O O O O O O Si O O Si O Si Si O O Si O O O O O O Hf O Hf O O O Hf O O O O O O O Hf O O Hf O O O Hf O Hf Hf Hf Hf O Hf O Hf Hf O Hf O O O O O Hf O O Hf Hf O O Hf Hf O O O O O O O O O Hf Hf O O O Hf O Hf Hf O O O Th O Th O O O Po O Po O O O O Th O Po Th O O Po O", "tags": "010100001110000111011110010011111110011000011100010101100011100111101110222111122111211111221222111121221221211221212112212121111211122211211112111111111111111111111111", "positions_angstrom": [[4.026, 0.804, 6.141], [5.462, 4.817, 17.008], [7.85, 9.579, 5.295], [7.426, 6.695, 10.115], [6.425, 9.243, 6.053], [7.815, 1.216, 8.509], [9.622, 6.257, 5.97], [5.628, 2.714, 8.788], [4.216, 7.787, 10.874], [2.83, 2.304, 10.848], [10.498, 4.599, 9.809], [0.784, 2.546, 5.45], [5.471, 4.987, 5.501], [0.204, 5.222, 5.27], [9.85, 6.064, 7.589], [2.624, 7.849, 10.671], [7.082, 2.33, 9.455], [1.865, 9.524, 8.984], [6.724, 6.075, 7.562], [6.203, 6.435, 9.096], [7.986, 3.693, 9.418], [6.363, 3.158, 13.403], [9.183, 3.976, 10.491], [9.876, 7.841, 5.623], [8.093, 5.905, 5.461], [4.74, 9.206, 11.48], [2.8, 4.302, 5.389], [1.184, 4.244, 7.463], [7.914, 6.443, 11.657], [9.594, 2.585, 11.081], [1.528, 6.556, 8.739], [3.559, 3.627, 10.214], [5.939, 0.082, 16.179], [4.645, 3.936, 9.06], [5.536, 5.091, 9.726], [3.598, 0.368, 7.675], [8.024, 10.09, 8.419], [1.5, 8.018, 9.527], [5.046, 7.541, 9.445], [4.524, 2.376, 5.985], [1.084, 0.961, 5.753], [5.212, 10.276, 5.669], [9.383, 9.387, 5.865], [9.417, 8.864, 10.926], [8.774, 5.063, 11.632], [1.996, 1.7, 9.579], [1.238, 4.073, 5.851], [2.177, 0.593, 8.463], [4.113, 4.438, 7.642], [6.826, 1.918, 11.006], [6.049, 7.687, 5.654], [4.373, 6.642, 11.987], [2.629, 0.649, 5.273], [8.296, 9.508, 9.905], [6.878, 1.788, 12.657], [6.734, 9.429, 7.655], [9.28, 9.691, 7.47], [1.032, 0.646, 7.341], [3.953, 1.186, 11.188], [1.938, 2.65, 12.096], [10.47, 8.005, 10.058], [10.432, 10.447, 5.172], [4.257, 4.004, 6.085], [10.193, 9.945, 11.784], [8.079, 6.356, 16.432], [3.103, 9.411, 14.682], [6.376, 5.438, 18.226], [0.467, 5.274, 8.483], [4.418, 0.07, 12.261], [8.71, 7.809, 11.991], [0.367, 2.907, 14.53], [6.55, 6.152, 5.968], [5.592, 9.754, 24.016], [8.058, 8.335, 22.674], [3.042, 9.878, 24.129], [9.717, 1.406, 18.028], [1.512, 2.902, 20.38], [0.288, 1.171, 22.093], [8.3, 2.894, 18.427], [0.065, 9.905, 24.172], [9.894, 1.331, 23.819], [9.099, 4.809, 18.526], [0.288, 8.201, 22.105], [5.376, 5.904, 15.857], [9.661, 4.668, 23.687], [1.452, 9.935, 20.472], [6.754, 3.316, 19.74], [7.29, 1.048, 18.375], [4.116, 3.205, 20.078], [0.353, 4.713, 22.062], [3.154, 6.535, 24.057], [8.082, 4.483, 22.503], [2.68, 3.029, 18.596], [0.657, 2.994, 23.966], [8.527, 6.361, 24.147], [6.814, 9.939, 22.446], [4.191, 1.624, 17.818], [0.158, 9.978, 17.028], [5.518, 4.913, 22.034], [2.836, 9.867, 18.094], [5.622, 1.279, 22.211], [5.398, 8.274, 19.77], [4.297, 8.217, 23.568], [1.987, 2.99, 22.44], [8.13, 6.565, 18.753], [2.81, 8.244, 22.153], [1.698, 9.941, 22.523], [4.065, 4.606, 17.879], [4.349, 1.031, 23.82], [0.264, 1.138, 19.936], [9.477, 8.01, 18.296], [9.719, 8.01, 23.724], [0.467, 6.42, 24.028], [5.433, 8.253, 21.892], [2.887, 4.782, 22.213], [1.934, 2.92, 16.566], [5.874, 1.721, 24.828], [5.369, 4.846, 20.006], [2.31, 6.17, 16.453], [8.744, 2.94, 24.528], [7.023, 6.309, 22.63], [2.703, 6.471, 18.376], [8.133, 0.851, 23.098], [1.704, 8.254, 18.436], [4.416, 4.918, 23.722], [0.053, 4.742, 20.004], [9.478, 6.524, 20.335], [6.648, 9.922, 20.472], [1.491, 6.511, 20.318], [3.573, 2.995, 23.891], [9.501, 10.006, 19.884], [9.505, 2.851, 20.07], [6.824, 6.548, 20.452], [5.645, 6.747, 24.004], [2.827, 1.126, 22.299], [1.78, 6.445, 22.459], [8.596, 9.948, 18.008], [4.217, 6.539, 19.809], [6.105, 4.274, 24.508], [6.111, 3.347, 16.64], [0.272, 1.792, 16.216], [9.118, 3.192, 16.446], [0.222, 8.227, 19.926], [6.934, 2.788, 23.589], [3.825, 4.578, 13.895], [1.769, 1.135, 18.502], [5.743, 0.629, 13.025], [0.006, 1.453, 12.666], [6.838, 6.134, 12.874], [1.884, 4.723, 14.967], [4.245, 8.172, 17.773], [6.912, 8.366, 18.344], [1.761, 8.537, 14.665], [8.516, 4.819, 15.168], [8.218, 9.312, 16.103], [4.83, 1.632, 15.851], [8.295, 1.403, 13.243], [0.06, 0.329, 14.736], [4.159, 9.942, 19.601], [3.075, 10.387, 16.053], [5.546, 1.334, 19.811], [1.514, 4.724, 18.582], [10.263, 8.887, 15.353], [6.038, 8.104, 16.092], [10.29, 5.672, 14.818], [4.441, 8.533, 14.701], [5.197, 4.79, 12.432], [3.226, 10.43, 13.391]]}, "structure_after_r2SCAN": {"cell_angstrom": [10.5, 10.5, 30.0], "elements": "Si Si O O Si O Si O Si Si O O O O O O Si O O Si O O Si O O O O O Si O O O O Si O O Si Si O O Si O Si Si O O Si Si O O O O O O Si O O O O O O O Si O O Si O Si Si O O Si O O O O O O Hf O Hf O O O Hf O O O O O O O Hf O O Hf O O O Hf O Hf Hf Hf Hf O Hf O Hf Hf O Hf O O O O O Hf O O Hf Hf O O Hf Hf O O O O O O O O O Hf Hf O O O Hf O Hf Hf O O O Th O Th O O O Po O Po O O O O Th O Po Th O O Po O", "tags": "010100001110000111011110010011111110011000011100010101100011100111101110222111122111211111221222111121221221211221212112212121111211122211211112111111111111111111111111", "positions_angstrom": [[4.026, 0.804, 6.141], [5.779, 4.248, 16.886], [7.85, 9.579, 5.295], [7.416, 6.653, 10.152], [6.425, 9.243, 6.053], [7.815, 1.216, 8.509], [9.622, 6.257, 5.97], [5.628, 2.714, 8.788], [4.279, 7.817, 10.786], [2.85, 2.308, 10.904], [10.495, 4.624, 9.821], [0.784, 2.546, 5.45], [5.471, 4.987, 5.501], [0.204, 5.222, 5.27], [9.85, 6.064, 7.589], [2.678, 7.848, 10.627], [7.085, 2.332, 9.439], [1.864, 9.518, 8.968], [6.724, 6.075, 7.562], [6.22, 6.432, 9.084], [7.983, 3.699, 9.411], [6.391, 3.16, 13.306], [9.194, 3.946, 10.477], [9.876, 7.841, 5.623], [8.093, 5.905, 5.461], [4.821, 9.252, 11.345], [2.8, 4.302, 5.389], [1.184, 4.244, 7.463], [7.951, 6.412, 11.68], [9.618, 2.534, 11.013], [1.562, 6.532, 8.718], [3.586, 3.605, 10.237], [6.158, -0.449, 16.07], [4.643, 3.934, 9.056], [5.519, 5.102, 9.702], [3.598, 0.368, 7.675], [8.024, 10.09, 8.419], [1.535, 7.998, 9.494], [5.08, 7.566, 9.35], [4.524, 2.376, 5.985], [1.084, 0.961, 5.753], [5.212, 10.276, 5.669], [9.383, 9.387, 5.865], [9.447, 8.813, 10.875], [8.76, 4.997, 11.645], [2.036, 1.648, 9.643], [1.238, 4.073, 5.851], [2.177, 0.593, 8.463], [4.113, 4.438, 7.642], [6.846, 1.88, 10.977], [6.049, 7.687, 5.654], [4.531, 6.687, 11.877], [2.629, 0.649, 5.273], [8.304, 9.474, 9.894], [6.925, 1.796, 12.624], [6.734, 9.429, 7.655], [9.28, 9.691, 7.47], [1.032, 0.646, 7.341], [3.955, 1.215, 11.351], [1.933, 2.692, 12.133], [10.497, 7.96, 10.005], [10.432, 10.447, 5.172], [4.257, 4.004, 6.085], [10.245, 9.883, 11.728], [8.43, 5.812, 16.413], [3.316, 8.987, 14.641], [6.76, 4.72, 18.125], [0.467, 5.274, 8.483], [4.518, 0.017, 12.279], [8.788, 7.762, 11.972], [0.495, 2.545, 14.555], [6.55, 6.152, 5.968], [6.023, 9.202, 23.91], [8.488, 7.783, 22.568], [3.473, 9.326, 24.023], [10.052, 0.89, 17.971], [1.906, 2.357, 20.282], [0.722, 0.612, 21.994], [8.648, 2.364, 18.435], [0.496, 9.353, 24.066], [10.324, 0.779, 23.714], [9.47, 4.261, 18.499], [0.718, 7.659, 22.003], [5.759, 5.393, 15.787], [10.092, 4.116, 23.581], [1.867, 9.395, 20.331], [7.118, 2.714, 19.759], [7.622, 0.518, 18.28], [4.477, 2.676, 19.951], [0.789, 4.172, 21.971], [3.584, 5.983, 23.951], [8.513, 3.931, 22.397], [3.015, 2.508, 18.482], [1.088, 2.442, 23.86], [8.957, 5.809, 24.041], [7.244, 9.387, 22.34], [4.51, 1.083, 17.771], [0.381, 9.473, 16.81], [5.954, 4.348, 21.938], [3.127, 9.313, 18.109], [6.052, 0.727, 22.105], [5.754, 7.71, 19.69], [4.728, 7.665, 23.462], [2.418, 2.438, 22.334], [8.473, 6.008, 18.636], [3.24, 7.692, 22.048], [2.129, 9.389, 22.417], [4.356, 4.083, 17.708], [4.78, 0.479, 23.714], [0.631, 0.612, 19.851], [9.768, 7.502, 18.242], [10.15, 7.458, 23.618], [0.897, 5.869, 23.922], [5.865, 7.684, 21.797], [3.318, 4.23, 22.107], [2.264, 2.393, 16.424], [6.305, 1.169, 24.722], [5.74, 4.281, 19.927], [2.539, 5.721, 16.365], [9.175, 2.389, 24.422], [7.454, 5.757, 22.524], [3.036, 5.956, 18.254], [8.563, 0.299, 22.992], [1.972, 7.716, 18.33], [4.847, 4.366, 23.616], [0.435, 4.224, 19.933], [9.846, 5.997, 20.26], [7.036, 9.361, 20.361], [1.873, 5.97, 20.213], [4.004, 2.443, 23.785], [9.881, 9.485, 19.782], [9.889, 2.305, 20.041], [7.193, 5.984, 20.33], [6.076, 6.195, 23.898], [3.258, 0.574, 22.193], [2.211, 5.893, 22.353], [8.93, 9.411, 17.905], [4.601, 5.965, 19.677], [6.536, 3.722, 24.402], [6.321, 2.762, 16.434], [0.558, 1.301, 16.18], [9.367, 2.703, 16.444], [0.548, 7.684, 19.841], [7.365, 2.236, 23.483], [3.943, 4.593, 13.755], [2.067, 0.619, 18.366], [5.855, 0.584, 13.017], [0.008, 1.374, 12.618], [6.919, 6.156, 12.933], [2.069, 4.289, 14.879], [4.512, 7.637, 17.68], [7.188, 7.777, 18.212], [1.942, 8.172, 14.488], [8.812, 4.298, 15.154], [8.464, 8.777, 16.001], [5.033, 1.086, 15.807], [8.346, 1.444, 13.248], [0.211, 0.008, 14.57], [4.527, 9.379, 19.544], [3.286, 9.86, 16.064], [5.891, 0.769, 19.729], [1.847, 4.184, 18.473], [10.441, 8.548, 15.056], [6.277, 7.637, 15.973], [10.497, 5.249, 14.696], [4.629, 8.079, 14.599], [5.314, 4.83, 12.372], [3.457, 10.179, 13.482]]}, "run_times": ["melt and quench of 2 cells with the learned potential PET-MAD, 64 runs (168 atoms): 4,283 to 6,099 s each on 4 vCPUs (AMD EPYC).", "r²SCAN relaxation, 128 runs (168 atoms): 510 to 3,477 s each on 16 vCPUs (AMD EPYC, Intel Xeon).", "HSE06 single point, 4 runs (168 atoms): 760 to 1,526 s each on 16 vCPUs (AMD EPYC, Intel Xeon)."]}